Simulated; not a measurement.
{"formula": "BaTe", "space_group": "Fm-3m", "property": "point defect", "of": {"defect": "K on Ba's site"}, "method": {"name": "HSE06 supercell at one k-point, with the atoms held where r²SCAN+rVV10 left them after a search in PBEsol, and corrected for its size", "program": "VASP 6.6.1, with our DFT code for the band gap and the permittivities, and pydefect 0.10.1 for the correction", "known_error": "Only two deep acceptors' levels were checked, which were 0.06 and 0.13 eV deeper than measured; it binds localised holes less deeply than our study in r²SCAN, by up to 2 eV in the widest gaps."}, "notes": ["Charges from +1 to −1 were calculated, in a supercell of 54 atoms whose images lie 14.9 Å apart. There, at one mean-value k-point, away from Γ, VASP relaxed ten defect structures with PBEsol, and then, with r²SCAN+rVV10, the best at each charge that the defect held. A relaxation stops, often at its first step in the second functional, once it is predicted to gain under 4 meV more in the first or 8 meV in the second, and that gain is counted. One that runs out of steps may have up to 50 meV left. The size correction (after Kumagai and Oba) uses a static permittivity of 11.1.", "Only the nearest neighbours are listed, so longer bonds may be left out.", "A shallow level's depth isn't the hybrid's own, since the model takes its mass and permittivity from the study in r²SCAN.", "The remaining notes are on the crystal's structure and ground state.", "The gap in r²SCAN+rVV10 is typically 20 to 30% too narrow, by our tests.", "With spin–orbit coupling a gap in r²SCAN+rVV10 is usually too narrow, so it needn't be nearer the real one than the gap without."], "caution": "Some of these results are doubtful; see the notes after them.", "values": {"host_band_gap_eV": 2.3, "stable_charges": [0, -1], "further_charges_may_be_stable": true, "transition_levels": [{"charges": "0/-1", "above_valence_band_eV": 0.08, "below_conduction_band_eV": 2.23, "kind": "shallow acceptor"}]}, "structure": {"cell": {"a": 7.016}, "sites": [["Ba", "4a", 0, 0, 0], ["Te", "4b", 0.5, 0.5, 0.5]], "relaxed_in": "r²SCAN+rVV10", "starting_structure": "a measured one from the Crystallography Open Database"}, "ground_state": {"method": "r²SCAN+rVV10", "program": "our DFT code", "energy_above_hull_meV_per_atom": 0, "magnetic_order": "none"}, "notes_on_the_results": {"notes": ["VASP then ran HSE06 on two of the defect's structures and on the perfect cell, with the atoms held. Those are the states that were stable in r²SCAN or might become so, and the hybrid hasn't tested any other charge. The valence-band top is the perfect cell's highest level, moved by r²SCAN's step from its k-point to the true top, and the gap of 2.3 eV is HSE06's by our DFT code. These values leave out spin–orbit coupling, which narrows the ground state's gap by 0.26 eV.", "As the Fermi level rises through the gap, the defect's charge goes from 0 to −1. (0/−1) is shallow: no deeper state of its hole was found, and a hydrogen-like model with a calculated band mass of 0.7 free-electron masses binds it by roughly 0.077 eV. No positive state was found to be stable in the gap (but no starting structure put a second hole into the first one's distortion).", "Counting from the valence-band top, the study from r²SCAN+rVV10's energies, in the same gap, has (0/−1) at 0.20 eV. That study's energy at a charge of 0 isn't plain r²SCAN's, whose self-interaction tends to spread a carrier. The trapped hole's energy is taken from its orbital, as calculated in the same structure without that carrier.", "At a charge of −1, it has 6 Te at 3.55 Å, where Ba had 6 Te at 3.51 Å.", "In HSE06 some of the charge is in a band at a charge of 0, so that state is left out.", "These further numbers aren't settled. A state at a charge of 0 isn't counted, since some of the charge is in a band. If it is counted, then by HSE06's own states, at 0 and −1, (0/−1) lies 0.04 eV inside the valence band. The energy of so spread a hole depends on the cell. At its one k-point, the perfect crystal's highest filled level lies 0.13 eV below the valence-band top, and the hole gains up to 0.06 eV by exchange with itself."]}, "run_times": {"this_property": ["Our DFT code, r²SCAN single point, 2 runs (2 atoms): 5 s (5×5×5 k-mesh) and 5 s (432 k-points) on 4 vCPUs (AMD EPYC).", "Our DFT code, r²SCAN single point with band energies, 4 runs (2 atoms): from 3 s (5×5×5 k-mesh, bands at 12 k-points) to 5 s (6×6×6 k-mesh, bands at 4 k-points) on 4 vCPUs, summing to 16 s.", "Our DFT code, HSE06 single point with band energies (2 atoms, 5×5×5 k-mesh, bands at 1 k-point): 9 s on 16 vCPUs (AMD EPYC).", "Our DFT code, r²SCAN DFPT Γ-point phonons, permittivity and Born charges with their ground state (2 atoms, 6×6×6 k-mesh, further k-points of its own for the field's response): 11 s on 4 vCPUs (Intel Xeon 6975P-C).", "pydefect, finite-size charge corrections, 13 runs: 2 to 5 s each on 4 vCPUs, summing to 39 s.", "Its runs, timed or not, include those on the perfect crystal, and the semilocal search for the defect's structures."]}}